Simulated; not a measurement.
{"reaction": "Ba(dmamp)2 → Ba(dmamp) + dmamp", "what": "Loss of dmamp from bis(1-dimethylamino-2-methyl-2-propoxo)barium as a radical, in the gas", "ligands": {"dmamp": "1-dimethylamino-2-methyl-2-propoxo"}, "about": "Each species is calculated as one uncharged molecule in vacuum, in its lowest form found, whatever its form in a real solid, liquid or vapour. Molecules are chosen to fill series, and some have never been made.", "series": ["Loss of dmamp from M(dmamp)2 as a radical, in the gas", "Loss of X from BaX2 as a radical, in the gas"], "method": {"program": "The DFT code, in Gaussian basis sets, with all electrons and scalar relativity (X2C).", "structures": "Shapes, conformers and spins were searched with the learned potential OrbMol-v2. The lowest few of each spin were then relaxed in PBE0-D3(BJ), which also gave the harmonic vibrations. That used x2c-TZVPPall on C and H, and the energies' basis on other atoms.", "energies": "Single points on those structures, each with a search for lower electronic states, in x2c-TZVPPall (quadruple zeta from K on) with added diffuse functions, and with no counterpoise correction. Open shells are unrestricted, and so is a singlet where that lowers it. Each species has the spin that is lowest in ωB97M-V, which is the main method. ωB97M(2) is a double hybrid.", "thermal_terms": "An ideal gas at 1 bar, of rigid rotors with PBE0-D3(BJ)'s unscaled harmonic vibrations. The entropy of modes under about 100 cm⁻¹ is damped by Grimme's formula. Only one conformer counts, so entropies and free energies of floppy molecules are rough. All the methods share these terms, and the spin–orbit shift.", "charges_and_bond_orders": "Intrinsic charges and spin populations come from the DFT code's own form of intrinsic atomic orbitals, and bond orders are Wiberg–Mayer indices in similar orbitals.", "spin_orbit_coupling": "Its shift is that of self-consistent two-component PBE0, in a triple-zeta basis with spin–orbit core potentials on heavy atoms. A light degenerate radical has its first-order lowering instead, and a free F, Cl or Br atom has its hydride's shift plus that lowering (an atom's from the DFT code's built-in PBE atom)."}, "check_against_measurements": "This reaction counts as unchecked, as the check had too few cases like it. On 36 measured main-group bond enthalpies (nearly all to H, halogens or alkyls, and none of them to Ga or In), ωB97M-V is off by a mean of 10 kJ/mol (3.1%), and passes the marks that were set beforehand.", "check_of_the_search": "Of 139 random reactions that were searched again, with 2.5 times the effort and other random starts, 0 of 263 species and 2 of 32 saddles came out over 4 kJ/mol lower. The largest fall in a barrier was 41 kJ/mol (13%). The reaction enthalpies moved by a mean of 0.1 kJ/mol (0.04%). That leaves out 1 whose repeat hadn't ended.", "products_less_reactants": {"enthalpy_at_298_K_kJ_per_mol": {"ωB97M-V": 437.6, "PBE0-D3(BJ)": 400.7, "r²SCAN-D4": 387.3, "ωB97M(2)": 426.8}, "agreement": "The 4 values agree on its sign. They span 50 kJ/mol, or 11% of ωB97M-V's.", "its_parts_kJ_per_mol": {"ωB97M-V electronic energy": 444.0, "spin–orbit shift": 0.4, "PBE0-D3(BJ) zero-point energy": -5.7, "heating to 298 K": -1.0}, "PBE0-D3(BJ)_entropy_at_298_K_J_per_mol_K": 217, "ωB97M-V_Gibbs_energy_at_1_bar_kJ_per_mol": {"298 K": 373, "500 K": 325, "700 K": 278}, "D3(BJ)_dispersion's_part_of_PBE0's_value_kJ_per_mol": 26.7}, "the_broken_bond_in_PBE0-D3(BJ)": {"ligand": "dmamp", "binds": "by 2 of its 2 possible donor atoms", "distances_Å": {"Ba–O": 2.335, "Ba–N": 2.867}, "sum_of_those_bonds'_orders": 0.37, "ligand's_intrinsic_charge_e": -0.94, "ligand's_Bader_charge_e": -0.78, "electronic_energy_to_part_the_unrelaxed_fragments_kJ_per_mol": 452, "their_relaxation_afterwards_kJ_per_mol": {"the rest": -5, "the ligand": -41}}, "ceilings_on_the_rate": {"method": "A rough ceiling, as no path was searched: the equilibrium constant, times the rate at which the two products would rejoin if every collision of hard spheres 5 Å across did so, and at most kT/h. A barrier to rejoining, a change of spin or the need to line up makes the real rate lower, perhaps by powers of ten. It's the forward rate alone, in the high-pressure limit, so a small molecule at a reactor's pressure can be far slower, and a surface far faster. The rates aren't checked against measurements, and an error of 10 kJ/mol changes one 8-fold at 300 °C. The methods share their entropies, whose error can be tenfold too, and isn't in the spread.", "200 °C": {"log10_of_the_rate_per_s": {"ωB97M-V": -27.0, "PBE0-D3(BJ)": -22.9, "r²SCAN-D4": -21.4, "ωB97M(2)": -25.8}, "spread_across_methods_in_powers_of_ten": 5.6, "in_ωB97M-V": {"set_by": "the products' parting", "ΔH_kJ_per_mol": 436, "log10_of_the_prefactor_of_exp(−ΔH/RT)_per_s": 21.1}}, "300 °C": {"log10_of_the_rate_per_s": {"ωB97M-V": -18.5, "PBE0-D3(BJ)": -15.1, "r²SCAN-D4": -13.9, "ωB97M(2)": -17.5}, "spread_across_methods_in_powers_of_ten": 4.6, "in_ωB97M-V": {"set_by": "the products' parting", "ΔH_kJ_per_mol": 434, "log10_of_the_prefactor_of_exp(−ΔH/RT)_per_s": 21.1}}, "400 °C": {"log10_of_the_rate_per_s": {"ωB97M-V": -12.5, "PBE0-D3(BJ)": -9.6, "r²SCAN-D4": -8.6, "ωB97M(2)": -11.7}, "spread_across_methods_in_powers_of_ten": 3.9, "in_ωB97M-V": {"set_by": "the products' parting", "ΔH_kJ_per_mol": 433, "log10_of_the_prefactor_of_exp(−ΔH/RT)_per_s": 21.1}}}, "species": [{"species": "Ba(dmamp)2", "name": "bis(1-dimethylamino-2-methyl-2-propoxo)barium", "formula": "C12H28BaN2O2", "spin": "singlet", "starts_relaxed": {"by the learned potential": 32, "by DFT, until clearly higher": 3}, "in_PBE0-D3(BJ)": {"bonds_to_the_centre": [{"ligand": "dmamp", "count": 2, "binds": "by 2 of its 2 possible donor atoms", "distances_Å": {"Ba–O": 2.335, "Ba–N": 2.867}, "sum_of_those_bonds'_orders": 0.37, "ligand's_intrinsic_charge_e": -0.94}], "angles_degrees": {"N–Ba–N": [126], "N–Ba–O": [64, 87], "O–Ba–O": [114]}, "centre's_charge_e": {"intrinsic": 1.88, "Bader": 1.55}, "dipole_moment_D": 4.67, "highest_filled_level_eV": -5.69, "orbital_gap_eV": 4.91, "zero_point_energy_kJ_per_mol": 1041.0, "entropy_at_298_K_J_per_mol_K": 650, "strongest_harmonic_infrared_bands_[cm⁻¹,km/mol]": [[1022, 111], [1182, 107], [2972, 362], [3079, 141], [3120, 126]], "atoms_Å": "Ba 0.000 0.000 0.000; O 1.524 1.254 -1.247; C 2.525 2.109 -0.849; C 3.852 1.754 -1.534; C 2.190 3.553 -1.246; C 2.640 2.109 0.701; N 2.383 0.828 1.362; C 3.433 -0.147 1.144; C 2.171 1.042 2.784; H 4.668 2.409 -1.215; H 3.724 1.865 -2.612; H 4.147 0.723 -1.348; H 1.224 3.839 -0.823; H 2.943 4.268 -0.900; H 2.122 3.623 -2.333; H 1.874 2.790 1.080; H 3.615 2.513 1.022; H 3.471 -0.432 0.094; H 3.234 -1.040 1.741; H 4.426 0.235 1.432; H 1.299 1.680 2.930; H 3.044 1.503 3.271; H 1.976 0.087 3.278; O -1.192 1.258 1.565; C -1.927 2.410 1.421; C -1.247 3.579 2.148; C -3.323 2.250 2.041; C -1.989 2.819 -0.078; N -2.046 1.717 -1.040; C -1.741 2.211 -2.372; C -3.317 1.021 -1.033; H -1.199 3.361 3.216; H -0.228 3.703 1.777; H -1.781 4.524 2.012; H -3.206 2.058 3.109; H -3.865 1.406 1.618; H -3.933 3.149 1.918; H -1.063 3.354 -0.303; H -2.818 3.525 -0.259; H -0.731 2.621 -2.386; H -2.451 2.984 -2.703; H -1.781 1.389 -3.090; H -3.460 0.506 -0.084; H -4.169 1.701 -1.187; H -3.332 0.280 -1.837"}}, {"species": "Ba(dmamp)", "name": "(1-dimethylamino-2-methyl-2-propoxo)barium", "formula": "C6H14BaNO", "spin": "doublet", "⟨S²⟩_in_ωB97M-V": 0.75, "starts_relaxed": {"by the learned potential": 24, "by DFT, until clearly higher": 2}, "in_PBE0-D3(BJ)": {"bonds_to_the_centre": [{"ligand": "dmamp", "count": 1, "binds": "by 2 of its 2 possible donor atoms", "distances_Å": {"Ba–O": 2.244, "Ba–N": 2.864}, "sum_of_those_bonds'_orders": 0.41, "ligand's_intrinsic_charge_e": -0.99}], "angles_degrees": {"N–Ba–O": [63]}, "centre's_charge_e": {"intrinsic": 0.99, "Bader": 0.8}, "centre's_intrinsic_spin_population": 0.95, "dipole_moment_D": 2.55, "highest_filled_level_eV": -2.86, "orbital_gap_eV": 1.68, "zero_point_energy_kJ_per_mol": 521.2, "entropy_at_298_K_J_per_mol_K": 455, "strongest_harmonic_infrared_bands_[cm⁻¹,km/mol]": [[1024, 57], [1185, 57], [1237, 99], [1492, 66], [2983, 204]], "atoms_Å": "Ba 0.000 0.000 0.000; O 1.300 1.820 -0.180; C 2.630 2.115 0.060; C 3.315 2.546 -1.240; C 2.759 3.274 1.054; C 3.356 0.833 0.545; N 2.534 -0.092 1.332; C 3.217 -1.368 1.462; C 2.198 0.424 2.648; H 2.860 3.468 -1.603; H 4.386 2.719 -1.101; H 3.181 1.776 -2.002; H 3.805 3.526 1.243; H 2.281 3.058 2.008; H 2.265 4.150 0.632; H 4.276 1.088 1.096; H 3.663 0.274 -0.343; H 4.174 -1.274 1.998; H 2.589 -2.073 2.010; H 3.419 -1.784 0.473; H 3.091 0.726 3.215; H 1.676 -0.346 3.220; H 1.540 1.289 2.559"}}, {"species": "dmamp", "name": "1-dimethylamino-2-methyl-2-propoxyl radical", "formula": "C6H14NO", "smiles": "CN(C)CC(C)(C)[O]", "spin": "doublet", "⟨S²⟩_in_ωB97M-V": 0.758}], "run_times": ["search over shapes, conformers and spins, with the learned potential OrbMol-v2, 3 runs (22 to 45 atoms): 70 to 529 s each on 4 vCPUs (AMD EPYC).", "PBE0-D3(BJ) relaxations and vibrations, in the DFT code (45 atoms): 652 s on 32 vCPUs (AMD EPYC).", "single points in four functionals, with PBE0's charges and bond orders, in the DFT code (45 atoms): 242 s on 32 vCPUs (AMD EPYC).", "PBE0-D3(BJ) relaxations and vibrations, in the DFT code, 2 runs (22 to 23 atoms): 129 to 993 s each on 8 vCPUs (AMD EPYC).", "single points in four functionals, with PBE0's charges and bond orders, in the DFT code, 2 runs (22 to 23 atoms): 93 to 717 s each on 8 vCPUs (AMD EPYC).", "PBE0 single points without and with spin–orbit coupling, in the DFT code (45 atoms): 48 s on 16 vCPUs (AMD EPYC).", "PBE0 single points without and with spin–orbit coupling, in the DFT code, 2 runs (22 to 23 atoms): 184 to 277 s each on 8 vCPUs (AMD EPYC, Intel Xeon).", "PBE0-D3(BJ) single points of the two unrelaxed fragments, in the DFT code (23 atoms): 40 s on 16 vCPUs (AMD EPYC)."]}